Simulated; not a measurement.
{"formula": "Rb2NiO2", "space_group": "I4/mmm", "property": "lattice thermal conductivity", "of": {"temperature_K": 300}, "method": {"name": "the phonons' Boltzmann equation with three-phonon, four-phonon and isotope scattering but none by spins, and wave-like tunnelling between branches, on forces from r²SCAN+U", "program": "The DFT code, phono3py 4.13 and FourPhonon 1.3, with our own scripts for the force constants", "known_error": "In our tests near 300 K, some in PBEsol, crystals that were too anharmonic for this method or had imaginary modes came out at 0.3 to 4 times the measured value."}, "notes": ["Wavevectors q are in the reciprocal axes of the conventional cell.", "The remaining notes are on the crystal's structure and ground state.", "In our tests on oxides, the gap in r²SCAN with a U missed measured ones by 0.5 eV on average, and was about as often too wide as too narrow.", "r²SCAN+U can choose the wrong magnetic order, or give one to a crystal that really has none."], "caution": "Some of these results are doubtful; see the notes after them.", "structure": {"cell": {"a": 4.142, "c": 13.169}, "sites": [["Rb", "4e", 0, 0, 0.3458], ["Ni", "2a", 0, 0, 0], ["O", "4e", 0, 0, 0.1287]], "relaxed_in": "r²SCAN+U (U = 2.4 eV on Ni)", "starting_structure": "a measured one from the Crystallography Open Database"}, "values": {"conductivity_W_per_m_K": null}, "ground_state": {"method": "r²SCAN+U", "program": "dft", "energy_above_hull_meV_per_atom": 0, "magnetic_order": "antiferromagnetic"}, "notes_on_the_results": {"notes": ["The conductivity isn't settled, since at 300 K the calculated widths of its phonons are on average 8.7% of their frequencies, and we trust this perturbation theory only up to 8%. Without four-phonon scattering, whose calculated rates are unsure once they are so high, the mean width would be 5.4%. The fitted force constants give no imaginary phonon.", "The solution itself came to 2.21 W/(m K), as a mean over directions. That and the figures below may be far off, and count as no values. In our tests, crystals that were too anharmonic mostly came out at 0.4 to 0.9 times their measured conductivities, but CuI at 4 times. The force constants were fitted to the forces in 62 randomly displaced supercells, with Born charges found by perturbation theory with PBEsol+U, on the crystal as relaxed in that, with a U of 6.2 eV on Ni.", "By direction, the solution came to 2.06 W/(m K) in the plane of a and b, and 2.51 along c.", "The forces are those of the antiferromagnetic state that was calculated, at 0 K. Its spins then have less symmetry than the crystal, so the fit averages the force constants over their domains, and misses the harmonic forces by 0.6%. Heat that the spins carry is left out, and so is their scattering of phonons. That scattering would lower the lattice's part, above all where the spins are disordered. In our test at 300 K, MnF₂, MnO and MnTe, and NiO and Fe₂O₃ with a U, came out at 0.7 to 1.4 times their measured conductivities, but Cr₂O₃ at 3.4 times.", "The heat capacity is 1.62 MJ/(m³ K). In displacements as large as classical thermal motion's, the cubic forces are 27% of the harmonic ones. The strongest bonds set that figure, which says little of a loosely held atom. Over all the modes, most of which carry little heat, the phonons' widths are on average 8.7% of their frequencies, and would be 5.4% without four-phonon scattering. Four-phonon collisions make 20% of the scattering of those that carry the heat.", "Half of the heat is carried by phonons below 44 cm⁻¹, and nine tenths below 89, in a spectrum that reaches 887 and whose widest gap runs from 271 to 710. Half is carried by free paths of over 11 nm, in modes that hold 2.8% of the heat capacity. Half is carried by phonons that are faster than 1.6 km/s, and half by those that live longer than 6.8 ps. These medians follow whichever modes still carry the heat, so more scattering can raise them.", "By frequency, in steps of 10 cm⁻¹ from zero, the shares of the heat are 4, 17, 14, 11, 10, 14, 11, 4, 5 and 4%, with 5% above 100. By branch, counted from the lowest at each wavevector, the first 6 carry 36, 25, 18, 4, 6 and 6%, and the other 9 together 5%.", "These are the 8 modes with the largest shares of the heat on this mesh of 2,890 wavevectors, each with its number of equivalent wavevectors, its frequency, speed and lifetime, and their joint share: branch 3 at q = (1/17, 0, 0), ×4, 15 cm⁻¹, 3.2 km/s, 65 ps, 3.0%; branch 1 at q = (1/17, 1/17, 1/5), ×8, 13 cm⁻¹, 1.6 km/s, 160 ps, 2.8%; branch 2 at q = (1/17, 1/17, 0), ×4, 10 cm⁻¹, 1.5 km/s, 300 ps, 2.7%; branch 3 at q = (1/17, 0, 1/5), ×8, 25 cm⁻¹, 3.8 km/s, 23 ps, 2.6%; branch 1 at q = (1/17, 0, 0), ×4, 7 cm⁻¹, 1.5 km/s, 200 ps, 2.1%; branch 1 at q = (1/17, 1/17, 0), ×4, 10 cm⁻¹, 1.5 km/s, 160 ps, 1.5%; branch 2 at q = (1/17, 0, 1/5), ×8, 14 cm⁻¹, 2.0 km/s, 40 ps, 1.4%; branch 1 at q = (0, 0, 1/5), ×2, 8 cm⁻¹, 1.6 km/s, 170 ps, 1.1%. The modes nearest Γ also stand for the longer waves that the mesh misses, so their shares, and those of the lowest frequencies, depend on the mesh. The four-phonon rates are sampled at random, so the lifetime and share of a mode that is scattered mostly that way can be far off.", "It would be 30% higher without four-phonon scattering, the same with one isotope of each element, and 1% lower by relaxation times, which treat every collision as resisting the flow. Tunnelling between modes gives 8% of it, or 0.17 W/(m K), which is left out of the shares of the heat above. Our own correction for the longest sound waves, which phono3py's mesh samples poorly, gives 7% of the conductivity. In grains of 100 nm, whose walls scatter every phonon, it is 1.72 W/(m K), or 78% as much. That includes 0.17 W/(m K) of tunnelling, which was calculated again with the walls' scattering added to the modes' widths. Of the heat in those grains, tunnelling aside, half is carried below 52 cm⁻¹ and nine tenths below 92, and the lowest three branches carry 73%. With tunnelling, the conductivity within such a grain is 1.57 W/(m K) along a, 1.57 along b and 2.03 along c. Tunnelling isn't calculated again for the mean values without four-phonon scattering and with one isotope of each element, but is held at 0.17 W/(m K).", "By the fitted force constants, the lowest optical mode at Γ is 60 cm⁻¹, moving the atoms mostly perpendicular to c, with 84% of its kinetic energy on Rb and 16% on O; and the lowest mode of the waves that double the cell, at the zone-boundary point q = (0, 0, 1), is 38 cm⁻¹, moving the atoms mostly perpendicular to c, with 84% of its kinetic energy on Rb and 16% on O. Under 40 cm⁻¹ the fit can be off by tens of cm⁻¹, and can hide a weak instability. A mode can be low because its atoms are heavy, so these shares needn't show which atom is held most loosely.", "At 300 K its phonons are strongly damped. Heat then also shifts their frequencies, which is left out, and can change the value by a third or more.", "A separate calculation of its harmonic spectrum, by frozen waves, found no imaginary mode at its own wavevectors.", "The remaining notes are on the crystal's structure and ground state.", "Learned potentials relaxed some other structures of this formula and put them higher, and DFT didn't calculate them, so one may still be lower.", "The lowest calculated mixture of competing phases rests on the fitted energy of Ni, with which that metal's compounds are usually off by 0.1 eV for each of its atoms, and seldom by over 0.3. Alloys and other metal-rich compounds of Ni are left out in r²SCAN+U, and one of them might lower the mixture."]}, "run_times": {"this_property": ["Drawing of randomly displaced supercells: 1 s on 4 vCPUs (AMD EPYC).", "r²SCAN+U single point, 61 runs (spin-polarised): from 36 s (40 atoms, 4 k-points) to 6.8 min (50 atoms, 6 k-points) on 4 vCPUs, summing to 2.1 h.", "r²SCAN+U single point, 5 runs (spin-polarised): from 22 s (40 atoms, 4 k-points) to 38 s (50 atoms, 4 k-points) on 16 vCPUs (AMD EPYC), summing to 2.5 min.", "PBEsol+U single point, 2 runs (10 atoms, spin-polarised): 9 s (48 k-points) and 13 s (200 k-points) on 4 vCPUs (AMD EPYC).", "PBEsol+U relaxation (10 atoms, 48 k-points, spin-polarised, 5 steps): 15 s on 4 vCPUs (AMD EPYC).", "PBEsol+U single point with band energies, 2 runs (10 atoms, 200 k-points, spin-polarised): 15 s (bands at 59 k-points) and 19 s (bands at 26 k-points) on 4 vCPUs (AMD EPYC).", "PBEsol+U DFPT permittivity and Born charges with their ground state (10 atoms, 64 k-points, 256-point k-mesh for the field's response in a reduced basis, 768-point k-mesh for the sum of the electric susceptibility, spin-polarised): 2.1 min on 16 vCPUs (AMD EPYC).", "phono3py and FourPhonon, phonon Boltzmann transport with three-phonon scattering and randomly sampled four-phonon processes, after a fit of force constants to given forces (5 atoms, 2,890 three-phonon q-points): 2.7 min on 16 vCPUs (AMD EPYC).", "Together these used 11 vCPU-hours."]}}